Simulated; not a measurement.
{"formula": "SrPtIrO6", "space_group": "P312", "property": "magnetic ground state among collinear orders", "method": {"name": "r²SCAN", "program": "dft", "known_error": "On insulators without a U in our tests, it told rightly whether a magnet has a net moment or is an antiferromagnet in 124 of 135, missed measured ordered moments by 0.4 μB on average, and gave an order to 9 of 22 that really have none. Its competing phases and elements may have used one too. Put on one zero, their energies agreed within 0.13 meV per atom in nine of ten, but about one magnetic run in fifty ended in another state."}, "notes": ["The moments are spins alone, and a site's is that within a sphere whose radius is about 0.4 of its atom's shortest bond. That holds only a third to three quarters of a 4d or 5d ion's spin.", "The values with spin–orbit coupling rest on a further run, with no atom moved and the spins started along c. All the others leave it out.", "The magnetic orders were compared without spin–orbit coupling, which is strong on Ir, and can change which is lowest."], "caution": "Some of these results are doubtful; see the notes after them.", "structure": {"cell": {"a": 5.242, "c": 5.329}, "sites": [["Sr", "1a", 0, 0, 0], ["Pt", "1d", "1/3", "2/3", 0.5], ["Ir", "1f", "2/3", "1/3", 0.5], ["O", "6l", 0.3734, 0.0083, 0.6988]], "relaxed_in": "r²SCAN", "starting_structure": "a calculated one from the Alexandria database"}, "values": {"magnetic_order": "antiferromagnetic", "kind_of_order_is_decided_in_this_method": true, "net_moment_μB_per_formula_unit": 0.0, "site_moments_μB": {"Pt": [0.14, -0.14], "Ir": [1.01, -1.01], "O": [0.2, -0.2]}, "with_spin_orbit": {"sizes_of_spin_moments_μB": {"Ir": 0.91, "O": 0.18}}, "without_it_on_the_same_k_points": {"sizes_of_spin_moments_μB": {"Ir": 1.01, "O": 0.2}}, "list_of_orders": [{"order": "the ground state's order (spins opposed in none of the Ir–Ir pairs at 5.24 Å and all at 5.33 Å)", "energy_meV_per_magnetic_atom": -7.4}, {"order": "parallel spins", "energy_meV_per_magnetic_atom": 0}, {"order": "spins opposed in 2/3 of the Ir–Ir pairs at 5.24 Å and half at 5.33 Å", "energy_meV_per_magnetic_atom": 16.9}, {"order": "spins opposed in 2/3 of the Ir–Ir pairs at 5.24 Å and all at 5.33 Å", "energy_meV_per_magnetic_atom": 17.2}]}, "ground_state": {"method": "r²SCAN", "program": "dft", "energy_above_hull_meV_per_atom": 0}, "notes_on_the_results": {"notes": ["By their coarse meshes of k-points, the list's energies can be several meV off.", "Spins are parallel out to 5.24 Å, and opposed in all of the Ir–Ir pairs at 5.33 Å and in all at 7.48 Å. The spins form alternating (001) layers, 5.3 Å apart.", "This is the lowest state found from six collinear starts. The list's distances and energies, per Ir, are from rougher runs with fewer k-points, on the structure relaxed from parallel spins. With the full k-points, and relaxed only where that promised a gain, this state lies 7.4 meV per Ir below parallel spins. Relaxing this order promised next to no gain, so its structure is the one to which the parallel start relaxed. The list leaves out further states, from +17.8 up.", "Without a U, the gap in r²SCAN of a compound with moments on an open d shell can be several times too narrow."]}}